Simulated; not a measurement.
{"material": "amorphous SiO₂/largely crystalline HfO₂ with an oxide layer of 75% Tb and 25% Sc", "family": "dipole layers between amorphous silica and largely crystalline hafnia", "design": {"dopant": "Sc", "codopant": "Tb", "share": 75}, "added_cations_1e14_per_cm2": {"Sc": 1.81, "Tb": 5.44}, "method": "Learned potentials made this structure. NEP89 quenched the two films, and PET-MAD relaxed them, and then, with every mass set to 25 u, melted the middle of the stack at 5000 K, held it at 3200 K for 4.5 ps, cooled it to 1400 K in 9 ps and then to 100 K, and relaxed it. r²SCAN in our DFT code at 500 eV (PAW, Γ point, dipole correction) then relaxed it for up to 12 steps, towards 0.12 eV/Å. Atoms tagged 0 stayed where the potentials put them, and those tagged 2 moved as one body. The undoped stacks' and crystalline oxides' values were calculated beforehand in our DFT code, with the same PAW files. A threshold shift is the vacuum step of a blank, which is the same stack with a layer of HfO₂, less this stack's. The learned potential is poor for open 4f shells, so it melted Y in place of Tb, and only the DFT relaxation tells the two apart. There Tb is trivalent, with its 4f electrons held in the core, so their levels are left out of the gap.", "check_against_measurements": "This method missed its check: for six elements, differences between mean shifts were 0.32 V off, where 0.25 was allowed and predicting no change gives 0.44. That supports a large change's direction, and not its size. The other quantities are unchecked. Measured with Sc alone, in other stacks: −0.05 V for a whole film of its oxide, with fixed charge taken out (Adachi et al., ECS Transactions 11(4), 157, 2007). No measured shift was compared for Tb.", "limits": "There is no silicon channel, gate metal or fixed charge, and the layer was put at the interface by hand. The potentials have no explicit long-range electrostatics. PET-MAD's energies favour large dipoles more than r²SCAN's do, so it probably exaggerates differences between layers. The slab's free faces can set its gap. The melt's height is fixed by an assumed volume for each oxide, which the added thickness mostly repeats.", "note": "This is one small glass. Its step scatters from glass to glass by 0.6 to 1.2 V, depending on the layer, so only the mean of many is a prediction. A state's shares are as our DFT code divides it among the atoms, and another division would give other shares.", "caution": "Some of these results are doubtful; see the notes after them.", "zero_of_the_shifts": "The blank only adds HfO₂ to HfO₂, which should shift nothing, yet its vacuum step lies 0.26 ± 0.05 V from that of the stack with no layer, for an unknown cause. So the zero of these shifts is unsure by about that much, and those from the blank were mostly more negative than the measured ones. This layer's mean shift is negative from the blank and positive from the stack with no layer, so the calculation doesn't show which way it moves a threshold.", "threshold_shift_of_all_cells_V": {"mean": -0.254, "standard_error": 0.078, "cells": 127, "mean_from_the_stack_with_no_layer": 0.014}, "r2SCAN": {"vacuum_step_hafnia_less_silica_eV": -2.304, "slab_gap_eV": 3.342, "highest_filled_state_shares": {"O": 0.94, "Si": 0.01, "Hf": 0.04, "Sc": 0.01, "Tb": 0.01}, "lowest_empty_state_shares": {"O": 0.46, "Si": 0.0, "Hf": 0.53, "Sc": 0.01, "Tb": 0.0}, "threshold_shift_V": 1.214, "largest_force_left_eV_per_angstrom": 0.111, "dopants": {"Sc": {"effective_coordination_number": 4.57, "oxygen_bond_angstrom": 2.054, "share_of_its_oxygens_on_Si": 0.3, "share_of_its_oxygens_on_Hf": 0.8}, "Tb": {"effective_coordination_number": 5.72, "oxygen_bond_angstrom": 2.318, "share_of_its_oxygens_on_Si": 0.48, "share_of_its_oxygens_on_Hf": 0.76}}, "Si_O_Si_bridges": 41, "oxygens_on_one_Si": 14, "O_O_bonds": 0}, "structure_from_the_learned_potentials": {"cell_angstrom": [10.5, 10.5, 29.0], "elements": "O O O Si O O Si Si O O O O O O Si O O Si Si O O O Si O O Si Si Si Si O O O Si Si O O O O O O O O O Si O Si O O O O O O Si Si Si O Si O Si O Si O O Si O Si Si O O O O O O O Hf Hf O O O Hf O O O Hf O Hf Hf O O O O Hf O Hf O O Hf O Hf O Hf O O Hf O Hf O O O O O O Hf O O O O Hf Hf Hf O O O O O Hf O Hf O O O Hf Hf Hf O O Hf O Hf O O O O O O O Sc Tb Sc O Tb O O Tb O O O Tb Tb O O Tb O O", "tags": "01010100010011000111100111110000001010000111001100110011100000001111001121211112211112222111111121111222212212222111221122211112121121122122112111111111111111111111", "positions_angstrom": [[1.491, 1.993, 8.763], [2.347, 3.799, 10.553], [9.067, 2.102, 5.257], [4.596, 8.834, 11.834], [9.126, 8.83, 7.415], [2.66, 2.591, 15.804], [10.117, 4.784, 8.139], [3.852, 3.66, 6.426], [1.049, 8.034, 7.481], [4.164, 8.31, 10.394], [8.272, 7.332, 5.414], [5.706, 0.946, 7.984], [7.434, 2.133, 9.705], [0.214, 10.186, 8.874], [5.2, 6.271, 7.041], [8.322, 10.027, 5.219], [3.523, 3.583, 7.986], [0.618, 0.981, 9.727], [2.419, 3.707, 12.233], [0.764, 6.662, 11.859], [8.771, 8.986, 11.601], [2.605, 4.09, 5.514], [10.39, 8.672, 8.417], [3.878, 10.291, 12.073], [6.818, 6.735, 15.51], [8.347, 2.009, 11.072], [7.458, 9.776, 11.26], [0.713, 6.522, 10.252], [1.323, 4.971, 5.888], [8.034, 4.657, 5.611], [4.728, 7.453, 6.035], [4.507, 6.543, 8.488], [7.152, 0.854, 8.735], [3.943, 8.838, 6.331], [2.174, 6.895, 9.581], [4.949, 4.838, 6.336], [10.433, 5.146, 9.699], [9.481, 3.463, 7.435], [6.614, 1.457, 5.538], [8.233, 0.871, 7.516], [0.058, 4.29, 5.149], [7.208, 10.013, 9.649], [3.442, 4.823, 12.758], [3.51, 7.674, 9.068], [1.112, 4.947, 7.516], [1.286, 8.006, 5.869], [9.847, 1.654, 10.48], [3.758, 1.727, 10.05], [4.82, 10.1, 5.904], [6.773, 6.34, 7.302], [8.283, 3.182, 12.142], [10.248, 7.737, 9.705], [9.26, 3.594, 5.818], [5.319, 1.043, 6.394], [2.808, 2.854, 9.28], [1.045, 3.753, 13.114], [3.084, 1.021, 11.372], [9.29, 6.03, 7.499], [9.034, 8.709, 5.79], [0.013, 8.662, 5.141], [8.076, 6.075, 6.418], [2.578, 8.879, 5.48], [1.52, 6.485, 5.391], [8.101, 0.973, 5.893], [6.183, 9.016, 11.928], [0.248, 8.444, 16.024], [7.762, 6.011, 14.348], [6.606, 5.28, 13.473], [3.565, 8.89, 7.91], [4.25, 2.17, 5.998], [2.963, 2.155, 12.529], [7.643, 0.768, 11.904], [7.032, 5.353, 23.153], [6.071, 3.632, 19.741], [4.319, 5.59, 23.253], [4.908, 8.68, 19.545], [1.638, 2.019, 18.642], [4.165, 9.685, 18.065], [10.046, 9.869, 15.621], [4.436, 1.688, 23.292], [8.343, 0.239, 23.295], [7.706, 9.075, 16.415], [9.013, 7.403, 18.918], [9.976, 8.831, 19.838], [3.671, 4.901, 17.595], [7.101, 7.281, 22.466], [1.537, 3.546, 21.684], [5.398, 7.303, 23.686], [0.117, 3.471, 23.272], [6.28, 0.783, 16.82], [0.399, 3.81, 16.064], [9.079, 3.49, 16.797], [1.145, 7.94, 14.721], [2.855, 9.346, 14.353], [8.524, 1.31, 20.888], [3.811, 7.839, 15.821], [9.694, 9.061, 23.088], [1.123, 5.558, 17.956], [2.036, 3.613, 17.459], [9.18, 10.206, 18.582], [10.058, 1.587, 19.182], [8.16, 8.039, 23.859], [8.446, 6.163, 21.322], [9.31, 5.09, 22.846], [5.827, 1.937, 21.859], [6.107, 1.773, 18.693], [2.85, 2.097, 22.211], [5.03, 5.378, 21.438], [8.054, 2.092, 18.103], [2.465, 5.003, 22.69], [3.114, 10.48, 23.452], [8.619, 8.994, 21.377], [6.521, 3.859, 21.704], [10.026, 3.594, 18.893], [3.746, 7.027, 19.18], [2.583, 4.178, 20.064], [10.393, 6.75, 23.332], [4.309, 8.917, 22.922], [7.914, 7.183, 17.227], [8.464, 0.407, 16.677], [4.767, 3.638, 23.767], [5.627, 10.498, 23.412], [8.155, 3.278, 22.751], [6.091, 0.143, 19.835], [0.752, 7.219, 20.076], [10.069, 5.626, 19.213], [4.365, 2.177, 17.815], [9.521, 1.782, 22.629], [9.023, 6.784, 13.7], [0.342, 0.333, 23.24], [6.24, 7.851, 18.297], [4.536, 1.767, 15.778], [6.963, 0.098, 21.787], [2.695, 6.717, 17.174], [0.487, 1.861, 21.143], [3.013, 7.331, 23.148], [1.823, 0.201, 21.719], [4.568, 10.445, 14.839], [1.429, 6.808, 21.941], [5.934, 8.752, 21.519], [0.945, 10.279, 19.846], [0.162, 5.05, 21.238], [0.971, 8.777, 22.055], [3.483, 9.475, 21.081], [1.266, 8.439, 17.347], [9.725, 7.224, 16.267], [7.365, 3.276, 13.89], [0.482, 5.42, 14.4], [4.238, 4.984, 19.493], [8.479, 5.23, 17.74], [0.832, 1.458, 14.903], [8.475, 2.041, 15.311], [10.254, 1.518, 17.07], [2.208, 0.019, 17.962], [2.434, 5.651, 15.471], [4.035, 7.966, 13.101], [2.225, 0.05, 15.854], [4.421, 5.904, 14.209], [5.552, 9.132, 16.343], [5.58, 3.036, 14.803], [1.324, 10.21, 13.436], [10.338, 8.437, 12.79], [1.644, 0.466, 10.878], [8.536, 4.657, 15.026]]}, "structure_after_r2SCAN": {"cell_angstrom": [10.5, 10.5, 29.0], "elements": "O O O Si O O Si Si O O O O O O Si O O Si Si O O O Si O O Si Si Si Si O O O Si Si O O O O O O O O O Si O Si O O O O O O Si Si Si O Si O Si O Si O O Si O Si Si O O O O O O O Hf Hf O O O Hf O O O Hf O Hf Hf O O O O Hf O Hf O O Hf O Hf O Hf O O Hf O Hf O O O O O O Hf O O O O Hf Hf Hf O O O O O Hf O Hf O O O Hf Hf Hf O O Hf O Hf O O O O O O O Sc Tb Sc O Tb O O Tb O O O Tb Tb O O Tb O O", "tags": "01010100010011000111100111110000001010000111001100110011100000001111001121211112211112222111111121111222212212222111221122211112121121122122112111111111111111111111", "positions_angstrom": [[1.491, 1.993, 8.763], [2.42, 3.808, 10.502], [9.067, 2.102, 5.257], [4.818, 8.831, 11.719], [9.126, 8.83, 7.415], [3.098, 2.905, 15.329], [10.117, 4.784, 8.139], [3.852, 3.66, 6.426], [1.049, 8.034, 7.481], [4.39, 8.332, 10.285], [8.272, 7.332, 5.414], [5.706, 0.946, 7.984], [7.44, 2.205, 9.596], [0.196, 10.197, 8.821], [5.2, 6.271, 7.041], [8.322, 10.027, 5.219], [3.523, 3.583, 7.986], [0.615, 0.971, 9.677], [2.554, 3.726, 12.155], [0.918, 6.622, 11.839], [8.998, 9.422, 11.611], [2.605, 4.09, 5.514], [10.39, 8.672, 8.417], [3.993, 10.255, 11.936], [7.102, 7.027, 15.208], [8.38, 2.164, 10.931], [7.576, 9.99, 11.297], [0.783, 6.516, 10.237], [1.323, 4.971, 5.888], [8.034, 4.657, 5.611], [4.728, 7.453, 6.035], [4.507, 6.543, 8.488], [7.152, 0.854, 8.735], [3.943, 8.838, 6.331], [2.232, 6.965, 9.602], [4.949, 4.838, 6.336], [10.468, 5.171, 9.691], [9.481, 3.463, 7.435], [6.614, 1.457, 5.538], [8.233, 0.871, 7.516], [0.058, 4.29, 5.149], [7.258, 10.068, 9.689], [3.566, 4.84, 12.676], [3.569, 7.7, 9.059], [1.112, 4.947, 7.516], [1.286, 8.006, 5.869], [9.867, 1.673, 10.423], [3.764, 1.684, 9.994], [4.82, 10.1, 5.904], [6.773, 6.34, 7.302], [8.423, 3.445, 11.843], [10.32, 7.788, 9.772], [9.26, 3.594, 5.818], [5.319, 1.043, 6.394], [2.829, 2.829, 9.248], [1.182, 3.745, 13.03], [3.099, 0.965, 11.307], [9.29, 6.03, 7.499], [9.034, 8.709, 5.79], [0.013, 8.662, 5.141], [8.076, 6.075, 6.418], [2.578, 8.879, 5.48], [1.52, 6.485, 5.391], [8.101, 0.973, 5.893], [6.384, 9.092, 11.933], [0.615, 8.635, 15.73], [8.0, 6.27, 14.031], [6.831, 5.495, 13.224], [3.565, 8.89, 7.91], [4.25, 2.17, 5.998], [3.038, 2.134, 12.455], [7.599, 1.029, 11.864], [7.683, 5.524, 22.698], [6.555, 3.754, 19.292], [4.971, 5.761, 22.798], [5.434, 8.852, 19.145], [2.018, 2.43, 18.131], [4.688, 9.8, 17.649], [10.436, 10.043, 15.277], [5.087, 1.858, 22.837], [8.995, 0.409, 22.84], [8.168, 9.243, 16.217], [9.514, 7.649, 18.509], [10.618, 9.06, 19.299], [4.234, 5.214, 17.153], [7.752, 7.451, 22.011], [2.189, 3.717, 21.228], [6.049, 7.474, 23.23], [0.768, 3.641, 22.817], [6.677, 0.943, 16.358], [0.73, 4.074, 15.766], [9.426, 3.694, 16.449], [1.534, 8.117, 14.448], [3.198, 9.49, 14.085], [9.132, 1.486, 20.463], [4.122, 7.986, 15.58], [10.345, 9.231, 22.633], [1.554, 5.736, 17.729], [2.522, 4.007, 16.909], [9.719, 10.452, 18.169], [10.563, 1.848, 18.748], [8.811, 8.209, 23.404], [9.098, 6.334, 20.866], [9.961, 5.261, 22.391], [6.478, 2.108, 21.404], [6.505, 1.899, 18.234], [3.501, 2.267, 21.755], [5.681, 5.548, 20.983], [8.426, 2.243, 17.692], [3.117, 5.173, 22.234], [3.766, 10.65, 22.997], [9.27, 9.164, 20.922], [7.173, 4.029, 21.249], [10.248, 3.804, 18.657], [4.154, 7.229, 18.9], [3.255, 4.357, 19.65], [11.044, 6.921, 22.877], [4.96, 9.088, 22.467], [8.337, 7.315, 16.911], [8.887, 0.606, 16.293], [5.418, 3.808, 23.312], [6.279, 10.668, 22.957], [8.806, 3.448, 22.296], [6.624, 0.308, 19.39], [1.26, 7.395, 19.682], [10.449, 5.826, 18.928], [4.665, 2.142, 17.41], [10.172, 1.953, 22.174], [9.226, 7.091, 13.402], [0.993, 0.503, 22.784], [6.675, 7.845, 17.984], [4.856, 1.81, 15.347], [7.615, 0.268, 21.331], [3.069, 7.018, 17.023], [1.117, 2.05, 20.692], [3.664, 7.501, 22.693], [2.474, 0.371, 21.264], [5.027, 10.499, 14.406], [2.08, 6.978, 21.486], [6.585, 8.922, 21.064], [1.596, 10.511, 19.404], [0.8, 5.21, 20.816], [1.622, 8.947, 21.6], [4.108, 9.661, 20.652], [1.602, 8.733, 17.075], [10.167, 7.341, 15.913], [7.634, 3.504, 13.639], [0.728, 5.707, 14.137], [4.868, 5.183, 19.045], [8.845, 5.416, 17.44], [1.249, 1.802, 14.496], [8.813, 2.3, 14.943], [10.632, 1.781, 16.642], [2.841, 0.464, 17.596], [2.656, 5.798, 15.364], [4.258, 7.939, 12.943], [2.807, 0.416, 15.481], [4.661, 5.898, 14.13], [6.014, 9.2, 15.89], [5.841, 3.22, 14.487], [1.655, 10.366, 13.218], [10.668, 8.668, 12.527], [1.664, 0.394, 10.79], [8.809, 4.941, 14.729]]}, "notes_on_the_results": {"known_limit": "Where our DFT code holds a lanthanide's 4f shell in the core, it uses pslibrary's PAW files with an added f projector. That projector was set by agreement with VASP, so a repeat in VASP isn't wholly independent. "}, "run_times": ["melt and quench of 2 cells with the learned potential PET-MAD, 64 runs (164 atoms): 1,965 to 4,419 s each on 4 vCPUs (AMD EPYC, Intel Xeon).", "r²SCAN relaxation in our DFT code, 128 runs (164 atoms): 109 to 863 s each on 16 vCPUs (AMD EPYC, Intel Xeon).", "HSE06 single point in our DFT code, 4 runs (164 atoms): 542 to 845 s each on 16 vCPUs (AMD EPYC, Intel Xeon)."]}